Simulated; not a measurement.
{"formula": "Sr3SF3", "space_group": "R-3", "property": "refractive index and optical absorption", "method": {"name": "r²SCAN by independent particles, moved to HSE06's gap, without excitons, local fields, phonons or spin–orbit coupling", "program": "dft", "known_error": "In our tests on 54 crystals with direct gaps over 1.2 eV, it missed the refractive index measured below the gap by 3% on average, while Abbe numbers were about a quarter too high, and absorption near the edge was often only half the measured."}, "notes": ["The onsets share the error of HSE06's gap. In our tests on 150 semiconductors to which it gave 1 to 4 eV, HSE06 missed the measured gap by 0.3 eV on average, and was up to about 1 eV too narrow in ionic ones.", "Coordinates of k are in the reciprocal axes of the conventional cell.", "The remaining notes are on the crystal's structure and ground state.", "The gap in r²SCAN is typically 20 to 30% too narrow, by our tests."], "structure": {"cell": {"a": 7.192, "c": 20.649}, "sites": [["Sr", "18f", -0.0002, 0.3307, 0.4142], ["S", "6c", 0, 0, 0.1666], ["F", "18f", -0.0006, 0.3344, 0.6268]], "relaxed_in": "r²SCAN", "starting_structure": "a calculated one from the Alexandria database"}, "values": {"refractive_index_at_long_wavelengths": 2.05, "electronic_permittivity": 4.19, "refractive_index_at_589_nm": 1.93, "refractive_index_at_589_nm_by_polarisation": {"across c": 2.28, "along c": 1.23}, "birefringence_at_long_wavelengths": 0.129, "birefringence_at_589_nm": 1.051, "abbe_number": null, "onset_of_direct_absorption_at_1_per_μm_eV": 1.81, "onset_above_band_gap_eV": 0.27, "onset_of_direct_absorption_at_10_per_μm_eV": 1.82, "direct_absorption_at_589_nm_per_μm": 24, "efficiency_of_an_ideal_solar_cell_0.5_μm_thick_by_direct_absorption_percent": 21.9}, "ground_state": {"method": "r²SCAN", "program": "dft", "energy_above_hull_meV_per_atom": 60, "magnetic_order": "none"}, "notes_on_the_results": {"notes": ["Every transition is moved up by 0.45 eV, which makes the least direct gap 1.81 eV, as in HSE06. The band gap in HSE06 is 1.54 eV, and without phonons nothing is absorbed between the two.", "The transition across r²SCAN's least direct gap, at a point near k = (0.26, −0.13, 1.49), is weak: its Kane energy 2|p|²/m is 0.61 eV, as a mean over polarisations (0.02 across c and 1.8 along c). No transition at that point up to 3.0 eV higher has a mean Kane energy of 1 eV. But absorption is strong just above that gap, so the transition across the least direct gap doesn't describe the edge.", "Up to 9 eV, the mean ε₂, smoothed by 0.1 eV, has 5 peaks, of which the lowest in energy and the most prominent are 5.0 at 2.0 eV, 4.2 at 2.6 eV, 2.9 at 5.9 eV and 4.3 at 9.0 eV.", "Light of 589 nm lies above the direct gap, so the index there is the real part of a complex one, which we haven't tested and which can change fast with the wavelength. The mean index doesn't rise from 656 nm to 486, where it is 2.81 and 2.36, so it has no Abbe number.", "The mean indices, the absorption, its onsets and the efficiency are from n and k averaged over the three principal polarisations, whose permittivities are the eigenvalues of the complex tensor. The electronic permittivity is the mean of those eigenvalues in the static limit, and so needn't be the mean index squared. At 589 nm the three polarisations have indices of 1.23, 2.28 and 2.28, and coefficients 4πk/λ of 49, 11 and 11 per μm. Where the polarisations differ much, a real film or powder can be far from their mean, depending on its grains' size and orientation. Strong transitions at lower photon energies push at least one polarisation's ε₁ near or below zero there. Local fields and those transitions' lifetimes would move and weaken that resonance, so the values at this wavelength are only rough.", "Sunlight (AM1.5G) offers 27.5 mA/cm² above the band gap of 1.54 eV, of which a film 500 nm thick on a mirror, with no reflection at its front, absorbs 19.3 by direct transitions. With only the radiative loss of a perfect absorber with that gap, a film's efficiency would be 21.9%."]}, "run_times": {"this_property": ["HSE06 single point with band energies (14 atoms, 4×4×4 k-mesh, bands at 1 k-point): 22 s on 16 vCPUs (AMD EPYC).", "r²SCAN single point with independent-particle optics (14 atoms, 4×4×4 k-mesh, 146 bands, k·p interpolation between the k-points): 60 s on 4 vCPUs (AMD EPYC).", "r²SCAN single point with independent-particle optics (14 atoms, 4×4×4 k-mesh, 1 k-point for the optics, 51 empty bands): 18 s on 4 vCPUs (AMD EPYC).", "Together these used 11 vCPU-minutes."]}}